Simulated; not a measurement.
{"fragment": "N2H4", "formula": "H4N2", "covered_by": "(Cp)*, 4 in the cell, or 2.4 a nm²", "abbreviations": {"Cp": "cyclopentadienyl, C5H5"}, "face": "Mo(321)", "about": "Part of a network of reactions for the thermal atomic layer deposition of Mo on itself. The slab was cut from the crystal at rev-vdW-DF2's lattice (a = 3.149 Å), and is 8.2 Å thick, with its lowest 45% of atoms held. It has narrow (110) terraces, between close-packed steps. In rev-vdW-DF2's tests of this slab with Cl, CO and an adatom, a finer k-mesh than the energies' moved an energy of adsorption by up to 0.02 eV (0.9%), a wider cell (where the site was the same) by 0.010 eV (0.5%), and more held layers by 0.007 eV (0.4%), where the percentages are of those energies' mean size.", "method": "Plane-wave PAW DFT in our DFT code. rev-vdW-DF2 made the structures and vibrations, from starts that learned potentials proposed, and r²SCAN+rVV10, optB88-vdW and RPBE are single points on those structures. optB88-vdW is close kin to rev-vdW-DF2, so their agreement shows little. RPBE has no dispersion, so it binds large fragments too weakly, to the slab and to each other. A star marks what is adsorbed. Energies are electronic, with no zero-point energy unless they say so. PET-MAD ran with D3 dispersion. The slab is Mo99, with its lowest 45 atoms held, in a cell of 1.67 nm² by 25 Å, with a dipole correction. Its k-mesh is 2×2 shifted for structures and 2×2 shifted for energies, which are extrapolated from a Gaussian smearing of 0.2 eV. Each energy had a search for lower electronic states. rev-vdW-DF2's also tested for a magnet, and the other methods have spin only where it found one. In a bond or a structure the slab's atoms are marked (s) and the layer's (l), and z is from the slab's highest atom under the layer alone. Atoms count as bonded within 1.22 times the sum of their covalent radii plus 0.1 Å, and hollows of different stacking aren't told apart. Wavenumbers are with the slab held still, so by the reduced mass the stretch of a bond to one of its atoms is too low, by up to about half where that atom is much the lighter. The layer is held still too, so the stretch of a heavy atom's bond to one of its light atoms can be several times too low. The layer's copies are spectators, and whatever the equation names is added to them. Every structure has that same count, which stay whole on the slab but are arranged anew, and its energy is taken against the layer alone, as its own search arranged it, which needn't be the lowest way. What is added can squeeze the spectators into the rest of a small cell, which can cost more than on a wide face at this coverage. Only a metal atom that is added, bare or in a complex, may bond to spectators, and not if one of its ligands is their like. Any other bond to one counts as another species, and so as another step. Whether such a layer would form, or last at a process's temperature, isn't tested here.", "the_layer_alone_in_rev-vdW-DF2": {"copies_by_their_bonds": {"C to 1 Mo; C to 2 Mo (×4)": 2, "C to 1 Mo (×4); C to 2 Mo": 2}}, "known_errors": ["Against 9 binding energies of H, O and small molecules on Ru, Rh and Ir, derived from measurements, the mean absolute error was 0.33 eV (29% of the mean size) in rev-vdW-DF2, 0.49 (43%) in r²SCAN+rVV10, 0.33 (29%) in optB88-vdW and 0.29 (25%) in RPBE. In rev-vdW-DF2, all of them were too strong. RPBE's error is mostly that of NH₃ and two alkanes, which it binds too weakly or not at all. In rev-vdW-DF2, 7 differences between them of over 0.2 eV (0.61 on average) were 25% off, and 100% had the right sign. So rev-vdW-DF2 missed our pass mark (0.2 eV and 25%, with differences under 50% off and 85% right in sign). Trends between faces are barely tested. No measured case had a halogen, a precursor or a large ligand, or was on Mo or a compound.", "That check is of clean faces. Among spectators only two values were checked, water's binding among O on Ru and CO's barrier to burning among O on Rh (with 0.44 of a layer, against the measured 0.5), and the mean absolute error was 0.18 eV (20% of the mean size) in rev-vdW-DF2, 0.33 (37%) in r²SCAN+rVV10, 0.18 (21%) in optB88-vdW and 0.27 (30%) in RPBE. These are too few for a pass.", "A lower arrangement may exist. A fragment that is no step's reactant has seldom had such a start.", "Of 161 random states and tops on covered faces, a search twice as long from another seed found one lower by over 0.1 eV for 29 (18%), by 1.12 eV at most, and only a higher one for 25. It found one for 1 of the 2 that had none.", "In 14 random cases with no spin in the narrower cells, VASP's r²SCAN+rVV10 gave the saddles' heights over their two ends within 0.008 eV of this program's on average (1.0% of their mean size), and 0.04 eV at worst."], "search": "The learned potential PET-MAD relaxed 65 starts, and then 48 changes to the lowest. Another learned potential relaxed the lowest again. DFT relaxed 4 of the proposed structures.", "reaction": "N2H4(g) → N2H4*", "its_energy_eV": {"covered": {"rev-vdW-DF2": -1.49, "r²SCAN+rVV10": -1.65, "optB88-vdW": -1.57, "RPBE": -0.5, "range": "1.15 eV, 88% of their mean size (0.16 eV without RPBE)", "signs": "agree"}, "clean": {"rev-vdW-DF2": -1.87, "r²SCAN+rVV10": -2.05, "optB88-vdW": -1.85, "RPBE": -1.14}}, "rise_from_the_clean_face_eV": {"rev-vdW-DF2": 0.38, "r²SCAN+rVV10": 0.4, "optB88-vdW": 0.29, "RPBE": 0.63, "range": "0.34 eV, 80% of their mean size (0.11 eV without RPBE)", "signs": "agree"}, "in_rev-vdW-DF2": {"bonded": "N to 1 Mo (×2)", "bonded_on_the_clean_face": "N to 1 Mo (×2)", "bonds_to_the_slab_Å": {"N1–Mo(s)": [2.29], "N4–Mo(s)": [2.29]}, "own_bonds_Å": {"N1–H2": 1.03, "N1–H3": 1.04, "N1–N4": 1.47, "N4–H5": 1.03, "N4–H6": 1.05}, "bader_charge_e": -0.05, "bader_charges_e": {"N1": -0.74, "H2": 0.35, "H3": 0.37, "N4": -0.74, "H5": 0.35, "H6": 0.36}, "work_function_eV": {"the_layer_alone": 3.46, "with_it": 3.25}, "wavenumbers_cm-1": "132 166 210 296 365 431 491 884 1046 1073 1123 1333 1493 1507 2929 3109 3267 3342", "to_the_nearest_spectators_Å": ["H2–H(l) 2.16", "H5–H(l) 2.17", "H6–H(l) 2.37"], "structure_Å": "N1 0.00 0.00 1.08; H2 -0.10 0.61 1.90; H3 0.85 -0.59 1.19; N4 -1.17 -0.88 1.01; H5 -1.66 -0.91 1.92; H6 -0.79 -1.83 0.80; Mo(s) 0.19 0.96 -0.99; Mo(s) -2.25 -0.41 -0.96; H(l) 1.56 1.97 2.17; H(l) -2.28 1.08 2.53; H(l) -0.31 -3.91 1.83"}, "notes": ["Some of the clean face's values are from a cell of another width."], "run_times": ["a search for a fragment's layers with the learned potential PET-MAD (189 atoms): 6,942 s on 16 vCPUs (AMD EPYC).", "anneals by molecular dynamics, and relaxations with a learned potential, and not DFT (139 atoms): 116 s on one shared H100.", "relaxations with a learned potential, and not DFT, 2 runs (139 to 145 atoms): 1 to 2 s each on one shared H100.", "rev-vdW-DF2 relaxation of a slab in our DFT code, 8 runs (139 to 145 atoms): 289 to 1,340 s each on 16 vCPUs (AMD EPYC, Intel Xeon).", "rev-vdW-DF2 single point on a slab in our DFT code, with a search for lower electronic states, 4 runs (139 to 145 atoms): 64 to 718 s each on 16 vCPUs (AMD EPYC).", "a search for a fragment's poses with the learned potential PET-MAD (105 atoms): 317 s on 16 vCPUs (Intel Xeon).", "a search for a fragment's poses among spectators with the learned potential PET-MAD (145 atoms): 514 s on 16 vCPUs (Intel Xeon).", "r²SCAN+rVV10 single point on a slab in our DFT code, with a search for lower electronic states, 2 runs (139 to 145 atoms): 276 to 346 s each on 16 vCPUs (AMD EPYC).", "optB88-vdW single point on a slab in our DFT code, with a search for lower electronic states, 2 runs (139 to 145 atoms): 95 to 245 s each on 16 vCPUs (Intel Xeon).", "RPBE single point on a slab in our DFT code, with a search for lower electronic states, 2 runs (139 to 145 atoms): 67 to 71 s each on 16 vCPUs (AMD EPYC).", "rev-vdW-DF2 force constants of an adsorbate by finite differences in our DFT code (145 atoms): 1,917 s on 16 vCPUs (Intel Xeon)."]}